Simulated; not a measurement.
{"series": "Loss of NMe2 from MMe3(NMe2) as a radical, in the gas", "what_changes": "the central atom, M", "about": "These values are gathered from the members' own records, and the series may have further members that aren't given here. A pair of members is compared in the methods that have both. The methods disagree on it if two put it in opposite orders, each by more than any stated margin, and it's otherwise too close to tell if one is within that margin. Signs are counted likewise. A percentage is null where the mean size is within the margin. Agreement between methods doesn't show that they're right.", "quantities": [{"quantity": "the reaction's enthalpy at 298 K, in kJ/mol", "methods_and_checks": ["Single points, in Gaussian bases, on PBE0-D3(BJ) structures, with shared vibrational and spin–orbit terms. CCSD(T) is in a triple-zeta basis, with MP2's correction to quadruple zeta. A member may never have been made. The check that follows covers only the members that are marked as within it. On 36 measured main-group bond enthalpies (nearly all to H, halogens or alkyls, and none of them to Ga or In), ωB97M-V is off by a mean of 10 kJ/mol (3.1%), and passes the marks that were set beforehand."], "members": [{"member": "SiMe3(NMe2)", "ωB97M-V": 403.3, "PBE0-D3(BJ)": 374.0, "r²SCAN-D4": 360.4, "ωB97M(2)": 404.1, "CCSD(T)": 399.9}, {"member": "GeMe3(NMe2)", "ωB97M-V": 314.9, "PBE0-D3(BJ)": 301.0, "r²SCAN-D4": 287.2, "ωB97M(2)": 326.0, "CCSD(T)": 325.8}, {"member": "SnMe3(NMe2)", "ωB97M-V": 264.8, "PBE0-D3(BJ)": 251.1, "r²SCAN-D4": 236.7, "ωB97M(2)": 274.0, "CCSD(T)": 273.9}], "agreement": {"margin": 4.0, "all methods": {"on_each_member's_sign": {"agree": 3, "disagree": 0}, "on_each_pair's_order": {"agree": 3, "disagree": 0}}, "PBE0-D3(BJ) against ωB97M-V": {"on_each_member's_sign": {"agree": 3, "disagree": 0}, "on_each_pair's_order": {"agree": 3, "disagree": 0}, "mean_difference": -19.0, "mean_absolute_difference_as_percent_of_the_mean_size": 5.8, "mean_absolute_difference_in_changes_between_members_as_percent_of_their_mean_size": 11.3}, "r²SCAN-D4 against ωB97M-V": {"on_each_member's_sign": {"agree": 3, "disagree": 0}, "on_each_pair's_order": {"agree": 3, "disagree": 0}, "mean_difference": -32.9, "mean_absolute_difference_as_percent_of_the_mean_size": 10.0, "mean_absolute_difference_in_changes_between_members_as_percent_of_their_mean_size": 11.0}, "ωB97M(2) against ωB97M-V": {"on_each_member's_sign": {"agree": 3, "disagree": 0}, "on_each_pair's_order": {"agree": 3, "disagree": 0}, "mean_difference": 7.03, "mean_absolute_difference_as_percent_of_the_mean_size": 2.1, "mean_absolute_difference_in_changes_between_members_as_percent_of_their_mean_size": 7.4}, "CCSD(T) against ωB97M-V": {"on_each_member's_sign": {"agree": 3, "disagree": 0}, "on_each_pair's_order": {"agree": 3, "disagree": 0}, "mean_difference": 5.53, "mean_absolute_difference_as_percent_of_the_mean_size": 2.4, "mean_absolute_difference_in_changes_between_members_as_percent_of_their_mean_size": 10.3}}}, {"quantity": "the length of the bond that breaks, in Å", "methods_and_checks": ["Relaxed in PBE0-D3(BJ), in the DFT code. On 33 measured gas-phase bond lengths, PBE0-D3(BJ) is off by a mean of 0.009 Å (0.5%), and passes the marks that were set beforehand."], "members": [{"member": "SiMe3(NMe2)", "PBE0-D3(BJ)": 1.735}, {"member": "GeMe3(NMe2)", "PBE0-D3(BJ)": 1.853}, {"member": "SnMe3(NMe2)", "PBE0-D3(BJ)": 2.046}]}]}